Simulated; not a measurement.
{"formula": "Ti2FeGe2", "space_group": "P4/mbm", "property": "relaxed structure and formation energy", "method": {"name": "r²SCAN", "program": "dft", "known_error": "On magnetic metals in our tests, it missed measured formation enthalpies by 0.08 eV per atom and volumes by 2% on average. Its competing phases and elements may have used any of our builds. Put on one zero, their energies agreed within 0.13 meV per atom in nine of ten, but about one magnetic run in fifty ended in another state."}, "notes": ["A learned potential took the relaxation's first steps, and DFT finished it. No distortion of lower symmetry was looked for, except any that an order of spins or orbitals brings, so the crystal may be unstable against one.", "The hull is built from a list of measured and predicted phases of these elements, in the same method. Most of those were relaxed by a learned potential and then loosely by DFT, which in a few left the potential's cell as it was.", "In our tests the cohesive energies of 22 transition metals missed by 0.4 eV per atom on average, and a compound carries its elements' errors in proportion.", "The states at the Fermi level are averaged over about 0.1 eV.", "The formation energy is relative to ω-Ti (lower in r²SCAN than its usual form), ferromagnetic bcc Fe and diamond Ge.", "Our list of phases has no other structure of this formula, so none was compared.", "r²SCAN puts the magnetic metals Cr, Fe and Co too low in energy beside many of their compounds, so one that has been made can seem unstable, most of all where that element is among its competing phases. In our tests, the formation energies of CoSb, Co₂P, Zr₂Co, HfCo₂, FeGe, FeSi and Cr₃Si lay about 0.1 to 0.2 eV per atom above measured ones, but those of Pt's alloys with Cr or Fe (CrPt₃, FePt, FePt₃ and Fe₃Pt) lay about as far below.", "r²SCAN can give a metal moments that are too large, or that the real one lacks, and can choose the wrong order."], "values": {"formation_energy_eV_per_atom": -0.501, "energy_above_hull_meV_per_atom": 72, "cohesive_energy_eV_per_atom": 4.86, "band_gap_eV": 0.0, "states_at_fermi_level_per_eV_per_atom": 0.4, "unenhanced_sommerfeld_coefficient_mJ_per_K2_per_mol_of_atoms": 0.95, "density_g_per_cm3": 6.56, "volume_Å3_per_atom": 15.03, "magnetic_order": "antiferromagnetic", "kind_of_order_is_decided_in_this_method": true, "net_moment_μB_per_formula_unit": 0.0, "dimensions_of_bonding": 3, "is_polar": false, "nearest_neighbours_Å": {"Ge–Ge": 2.45, "Fe–Ge": 2.49, "Ti–Ge": 2.54}, "neighbours": {"Ti": "6 Ge (2 at 2.54 and 4 at 2.70 Å), 4 Fe at 3.00 Å and 5 Ti (1 at 3.09 and 4 at 3.35 Å)", "Fe": "4 Ge at 2.49 Å and 8 Ti at 3.00 Å [distorted cuboctahedron]", "Ge": "1 Ge at 2.45 Å, 2 Fe at 2.49 Å and 6 Ti (2 at 2.54 and 4 at 2.70 Å)"}, "shortest_distances_of_other_pairs_Å": {"Fe–Fe": 3.68}, "lowest_mixture_of_other_formulas": [{"formula": "TiFeGe", "space_group": "Pnma", "share_of_atoms": 0.6, "formation_energy_eV_per_atom": -0.513, "structure_is_from": "our own calculations"}, {"formula": "Ti5Ge4", "space_group": "Pnma", "share_of_atoms": 0.36, "formation_energy_eV_per_atom": -0.737, "structure_is_from": "the Materials Project"}, {"formula": "Ge", "share_of_atoms": 0.04}], "energy_above_that_mixture_meV_per_atom": 72}, "structure": {"cell": {"a": 6.394, "c": 3.677}, "sites": [["Ti", "4g", 0.1711, 0.6711, 0], ["Fe", "2b", 0, 0, 0.5], ["Ge", "4h", 0.3647, 0.8647, 0.5]], "relaxed_in": "r²SCAN", "before_relaxation": {"source": "a calculated one from the Alexandria database", "space_group": "P4/mbm", "cell": {"a": 6.31, "c": 3.778}, "sites": [["Ti", "4g", 0.1674, 0.6674, 0], ["Fe", "2b", 0, 0, 0.5], ["Ge", "4h", 0.3597, 0.8597, 0.5]]}}, "run_times": {"relaxation_and_ground_state": ["The learned potential PET-OMat, first guess at the structure, which DFT may not use (10 atoms): 12 s on 4 vCPUs (AMD EPYC).", "r²SCAN single point, 10 runs: from 10 s (10 atoms, 216 k-points, light settings) to 36 s (10 atoms, 576 k-points, spin-polarised) on 4 vCPUs (AMD EPYC), summing to 3.4 min.", "r²SCAN single point, 6 runs (spin-polarised): from 16 s (10 atoms, 576 k-points) to 46 s (20 atoms, 112 k-points, light settings) on 16 vCPUs (Intel Xeon), summing to 2.6 min.", "r²SCAN relaxation, 2 runs (10 atoms, spin-polarised): 15 s (224 k-points, 4 steps) and 24 s (250 k-points, 6 steps) on 16 vCPUs (Intel Xeon).", "r²SCAN single point with band energies (10 atoms, 576 k-points, bands at 218 k-points, spin-polarised): 27 s on 16 vCPUs (Intel Xeon).", "Together these used 74 vCPU-minutes."]}}